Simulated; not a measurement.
{"formula": "Y3PdGa3", "space_group": "C2/m", "property": "plasma frequency and Fermi velocity", "method": {"name": "r²SCAN", "program": "The DFT code and BoltzTraP2 26.3.1", "known_error": "In our tests on 28 metals, its plasma frequencies missed the measured ones by 13% in the median and were mostly too high, most of all in the magnets Fe and FeSn, at 1.7 and 2.6 times the measured."}, "notes": ["BoltzTraP2 interpolated the bands from 614 irreducible k-points. The sums over the Fermi surface are at 300 K, without spin–orbit coupling. The plasma frequency is Drude's, unscreened. All electrons are taken to have one mean free path λ, which isn't calculated. Correlations that make electrons heavier are left out."], "values": {"plasma_frequency_eV": 2.55, "rms_fermi_velocity_1e5_m_per_s": 3.33, "resistivity_times_mean_free_path_1e-16_ohm_m2": 27.8, "lowest_plasma_frequency_eV": 1.52, "highest_plasma_frequency_eV": 3.53, "resistivity_times_mean_free_path_along_best_axis_1e-16_ohm_m2": 15.7, "resistivity_times_mean_free_path_along_worst_axis_1e-16_ohm_m2": 59.4}, "structure": {"cell": {"a": 10.683, "b": 4.329, "c": 14.279, "beta": 110.02}, "sites": [["Y", "4i", 0.0357, 0, 0.3822], ["Y", "4i", 0.1045, 0, 0.9246], ["Y", "4i", 0.2402, 0, 0.2314], ["Pd", "4i", 0.2528, 0, 0.6081], ["Ga", "4i", 0.3668, 0, 0.4595], ["Ga", "4i", 0.3912, 0, 0.9238], ["Ga", "4i", 0.4701, 0, 0.7702]], "relaxed_in": "r²SCAN", "starting_structure": "a calculated one from the Alexandria database"}, "ground_state": {"method": "r²SCAN", "program": "dft", "energy_above_hull_meV_per_atom": 16, "magnetic_order": "none"}, "notes_on_the_results": {"notes": ["The plasma frequency is 3.53 eV along b, 2.19 along a and 1.52 normal to the ab plane, with a root mean square of 2.55. On their own k-mesh, these sums have 0.50 states per eV and atom at the Fermi level.", "The resistivity times λ is 15.7 × 10⁻¹⁶ Ω m² along b, 36.5 along a and 59.4 normal to the ab plane, with a harmonic mean of 27.8."]}, "run_times": {"this_property": ["r²SCAN single point with band energies, 5 runs (14 atoms, 144 k-points): from 19 s (bands at 82 k-points) to 51 s (bands at 614 k-points) on 16 vCPUs (AMD EPYC), summing to 2.5 min.", "BoltzTraP2, band interpolation and Boltzmann transport, 3 runs (14 atoms, 11 bands): from 3 s (82 irreducible k-points) to 3 s (614 irreducible k-points) on 4 vCPUs (AMD EPYC), summing to 9 s.", "Together these used 41 vCPU-minutes."]}}